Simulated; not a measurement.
{"formula": "Li2YPO", "space_group": "P4/mmm", "property": "refractive index and optical absorption", "method": {"name": "r²SCAN by independent particles, moved to HSE06's gap, without excitons, local fields, phonons or spin–orbit coupling", "program": "dft", "known_error": "In our tests on 54 crystals with direct gaps over 1.2 eV, it missed the refractive index measured below the gap by 3% on average, while Abbe numbers were about a quarter too high, and absorption near the edge was often only half the measured."}, "caution": "Some of these results are doubtful; see the notes after them.", "values": {"refractive_index_at_long_wavelengths": 3.52, "electronic_permittivity": 12.4, "refractive_index_at_589_nm": 2.63, "refractive_index_at_589_nm_by_polarisation": {"across c": 2.68, "along c": 2.61}, "birefringence_at_long_wavelengths": 1.54, "birefringence_at_589_nm": 0.076, "abbe_number": null, "onset_of_direct_absorption_at_1_per_μm_eV": 0.57, "onset_above_band_gap_eV": 0.0, "onset_of_direct_absorption_at_10_per_μm_eV": 0.67, "direct_absorption_at_589_nm_per_μm": 13, "efficiency_of_an_ideal_solar_cell_0.5_μm_thick_by_direct_absorption_percent": 17.5}, "structure": {"cell": {"a": 4.001, "c": 4.57}, "sites": [["Li", "2e", 0, 0.5, 0.5], ["Y", "1a", 0, 0, 0], ["P", "1c", 0.5, 0.5, 0], ["O", "1b", 0, 0, 0.5]], "relaxed_in": "r²SCAN", "starting_structure": "a calculated one from the Alexandria database"}, "ground_state": {"method": "r²SCAN", "program": "dft", "energy_above_hull_meV_per_atom": 30, "magnetic_order": "none"}, "notes_on_the_results": {"notes": ["Every transition is moved up by 0.27 eV, which makes the least direct gap 0.57 eV, as in HSE06. That is also its band gap, to within 0.02 eV.", "The transition across r²SCAN's least direct gap, at Z, is allowed: its Kane energy 2|p|²/m is 4.41 eV, as a mean over polarisations (6.6 across c and 0.00 along c). That is summed over the 2 transitions within about 0.03 eV of the lowest.", "Some polarisation reaches 1 per μm at 0.57 eV, and at 2.62 eV all of them do, a spread of 2.05 eV. By axis, it is first reached at 0.57 eV across c and 2.62 eV along c.", "Up to 8 eV, the mean ε₂, smoothed by 0.1 eV, has peaks of 11 at 0.8 eV and 10 at 5.4 eV.", "Light of 589 nm lies above the direct gap, so the index there is the real part of a complex one, which we haven't tested and which can change fast with the wavelength. The mean index rises by 0.0241 from 656 to 486 nm, for an Abbe number of 67.7, which doesn't count, since the crystal absorbs at or near those wavelengths.", "Sunlight (AM1.5G) offers 64.1 mA/cm² above the band gap of 0.56 eV, of which a film 500 nm thick on a mirror, with no reflection at its front, absorbs 63.8. With only the radiative loss of a perfect absorber with that gap, a film's efficiency would be 17.5%.", "The onsets share the error of HSE06's gap. In our tests on 27 semiconductors to which it gave under 1 eV, HSE06 missed the measured gap by 0.2 eV on average.", "The remaining notes are on the crystal's structure and ground state.", "In r²SCAN, a gap as narrow as this crystal's is often half the real one, or less."]}, "run_times": {"this_property": ["HSE06 single point with band energies, 4 runs (5 atoms, 216 k-points): from 5 s (bands at 3 k-points) to 10 s (bands at 4 k-points) on 16 vCPUs, summing to 29 s.", "r²SCAN single point with independent-particle optics (5 atoms, 490 k-points, 245-point k-mesh for the optics, 36 bands, k·p interpolation between the k-points): 12 s on 4 vCPUs (Intel Xeon).", "r²SCAN single point with independent-particle optics (5 atoms, 490 k-points, 1 k-point for the optics, 12 empty bands): 4 s on 4 vCPUs (Intel Xeon).", "Together these used 8.8 vCPU-minutes."]}}